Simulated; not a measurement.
{"formula": "Rb2MgTiS4", "space_group": "I-4", "property": "band gap", "method": {"name": "HSE06, without phonons or spin–orbit coupling, but for the values that name the coupling", "program": "dft", "known_error": "In our tests on 150 semiconductors to which it gave 1 to 4 eV, HSE06 missed the measured gap by 0.3 eV on average, and was up to about 1 eV too narrow in ionic ones."}, "notes": ["Coordinates of k are in the reciprocal axes of the conventional cell."], "structure": {"cell": {"a": 7.206, "c": 8.772}, "sites": [["Rb", "2a", 0, 0, 0], ["Rb", "2c", 0, 0.5, 0.25], ["Mg", "2b", 0, 0, 0.5], ["Ti", "2d", 0, 0.5, 0.75], ["S", "8g", 0.1425, 0.2711, 0.617]], "relaxed_in": "r²SCAN+rVV10", "starting_structure": "a calculated one from the Alexandria database"}, "values": {"band_gap_eV": 3.47, "gap_type": "direct", "valence_top_at": "zone-boundary point k = (0, 0, 1)", "conduction_bottom_at": "zone-boundary point k = (0, 0, 1)", "least_direct_gap_eV": 3.47, "band_gap_with_spin_orbit_eV": 3.45}, "ground_state": {"method": "r²SCAN+rVV10", "program": "dft", "energy_above_hull_meV_per_atom": 79, "band_gap_eV": 2.69, "magnetic_order": "none"}, "notes_on_the_results": {"notes": ["The valence bands are as high at a point near k = (0.75, 0.25, 0), to within 0.01 eV.", "The gap with spin–orbit coupling is HSE06's, less the 0.02 eV that the coupling takes from the gap in r²SCAN on this structure."]}, "run_times": {"this_property": ["HSE06 single point (8 atoms, 4×4×4 k-mesh): 11 s on 16 vCPUs (Intel Xeon).", "r²SCAN single point, 2 runs (8 atoms): 6 s (4×4×4 k-mesh) and 8 s (192 k-points) on 4 vCPUs (Intel Xeon).", "r²SCAN single point with band energies, 2 runs (8 atoms, 4×4×4 k-mesh): 7 s (bands at 16 k-points) and 9 s (bands at 42 k-points) on 4 vCPUs (Intel Xeon).", "r²SCAN+SOC single point with band energies (8 atoms, 4×4×4 k-mesh, with a search for the band edges over many further k-points): 15 s on 16 vCPUs (Intel Xeon).", "Together these used 8.9 vCPU-minutes.", "Of these, the runs added for a study of the band edges with spin–orbit coupling (methods run: r²SCAN, r²SCAN+SOC) used 6.0 vCPU-minutes.", "A calculation may also rest on runs that weren't added for it."]}}